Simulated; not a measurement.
{"formula": "RbK3Mn2F12", "space_group": "P-4m2", "property": "refractive index and optical absorption", "method": {"name": "r²SCAN+U by independent particles, moved to HSE06's gap, without excitons, local fields, phonons or spin–orbit coupling", "program": "dft", "known_error": "We have no test on magnets, and in our tests on 54 other crystals with direct gaps over 1.2 eV, it missed the refractive index measured below the gap by 3% on average."}, "notes": ["In a magnet one shift for all transitions is crude, and those within an ion's own shell, which colour many such crystals, are missing.", "The onsets share the error of HSE06's gap. In our tests on 44 magnetic insulators of 3d metals, HSE06 missed the measured gap, mostly an edge of absorption, by 0.7 eV on average, and was usually too wide.", "The remaining notes are on the crystal's structure and ground state.", "In our tests on five chlorides and bromides, the gap in r²SCAN with a U was up to 1.5 eV too narrow. We have tested no fluoride, whose gap may be several eV too narrow.", "r²SCAN+U can choose the wrong magnetic order, or give one to a crystal that really has none."], "caution": "Some of these results are doubtful; see the notes after them.", "structure": {"cell": {"a": 5.815, "c": 8.214}, "sites": [["Rb", "1a", 0, 0, 0], ["K", "1b", 0.5, 0.5, 0], ["K", "1c", 0.5, 0.5, 0.5], ["K", "1d", 0, 0, 0.5], ["Mn", "2g", 0, 0.5, 0.2566], ["F", "2g", 0, 0.5, 0.0355], ["F", "2g", 0, 0.5, 0.4764], ["F", "8l", 0.2213, 0.2808, 0.2566]], "relaxed_in": "r²SCAN+U (U = 1.7 eV on Mn)", "starting_structure": "a calculated one from the Materials Project"}, "values": {"refractive_index_at_long_wavelengths": 1.52, "electronic_permittivity": 2.31, "refractive_index_at_589_nm": 1.54, "birefringence_at_long_wavelengths": 0.0, "birefringence_at_589_nm": 0.0, "abbe_number": 45, "onset_of_direct_absorption_at_1_per_μm_eV": 6.04, "onset_above_band_gap_eV": 0.26, "onset_of_direct_absorption_at_10_per_μm_eV": 6.63, "direct_absorption_at_589_nm_per_μm": 0, "efficiency_of_an_ideal_solar_cell_0.5_μm_thick_by_direct_absorption_percent": 0.0}, "ground_state": {"method": "r²SCAN+U", "program": "dft", "energy_above_hull_meV_per_atom": 6, "magnetic_order": "antiferromagnetic", "kind_of_order_is_decided_in_this_method": false}, "notes_on_the_results": {"notes": ["Every transition is moved up by 1.64 eV, which makes the least direct gap 5.79 eV, as in HSE06. That is also its band gap. The calculated cell is nearly 2 copies of a smaller one, whose bands it folds together, so the least direct gap here may be an indirect gap of that smaller cell.", "The transition across r²SCAN+U's least direct gap, at M in this cell's folded zone, is forbidden or nearly so: its Kane energy 2|p|²/m is under 0.01 eV. The first transition at that point whose mean Kane energy is 1 eV or more lies 1.55 eV higher.", "Some polarisation reaches 1 per μm at 6.01 eV, but from 6.10 to 6.26 eV none does, and only at 6.27 eV do they all. By axis, it is first reached at 6.01 eV across c and 6.26 eV along c. In between, the strongest absorption falls back to 0.39 per μm, at 6.16 eV.", "Up to 13 eV, the mean ε₂, smoothed by 0.1 eV, has peaks of 3.3 at 6.8 eV, 3.1 at 7.5 eV, 5.2 at 8.3 eV and 3.2 at 9.8 eV.", "A weaker band lies below the main absorption, and the onset at 1 per μm may be either's.", "The remaining notes are on the crystal's structure and ground state.", "The magnetic order is undecided, since the lowest states are too close to rank with confidence.", "The gap depends on the order: in r²SCAN+U and on the same k-points, another state, with a net moment of 6.0 μB per formula unit, has a gap that is 0.09 eV narrower."]}, "run_times": {"this_property": ["HSE06 single point with band energies (18 atoms, 32 k-points, bands at 1 k-point, spin-polarised): 44 s on 16 vCPUs (Intel Xeon).", "r²SCAN+U single point with independent-particle optics (18 atoms, 150 k-points, 75-point k-mesh for the optics, 143 bands, k·p interpolation between the k-points, spin-polarised): 74 s on 16 vCPUs (Intel Xeon).", "r²SCAN+U single point with independent-particle optics (18 atoms, 150 k-points, 1 k-point for the optics, 43 empty bands, spin-polarised): 26 s on 16 vCPUs (AMD EPYC).", "Together these used 38 vCPU-minutes."]}}